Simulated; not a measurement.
{"formula": "SrNpIrO6", "space_group": "P-31c", "property": "magnetic ground state among collinear orders", "method": {"name": "r²SCAN+U (U = 1 eV on Np)", "program": "dft", "known_error": "Our tests don't give its error for the magnetic order of a compound of Np or Pu, and it can choose the wrong order, or give one to a crystal that really has none."}, "notes": ["The moments are spins alone, and a site's is that within a sphere whose radius is about 0.4 of its atom's shortest bond. That holds only a third to three quarters of a 4d or 5d ion's spin.", "The values with spin–orbit coupling rest on a further run, with no atom moved and the spins started along c. All the others leave it out. A small change in an actinide's spin doesn't show that the coupling matters little.", "The moments on neptunium are the spins alone, without the orbital moment, which opposes the spin and is usually as large or larger. The real moments on neptunium, and their order, may be quite different, or they may vanish.", "The magnetic orders were compared without spin–orbit coupling, which is strong on Ir, and can change which is lowest."], "caution": "Some of these results are doubtful; see the notes after them.", "values": {"magnetic_order": "antiferromagnetic", "kind_of_order_is_decided_in_this_method": true, "net_moment_μB_per_formula_unit": 0.0, "site_moments_μB": {"Np": [1.19, -1.19], "Ir": [0.46, -0.46], "O": [0.16, -0.16, 0.07, -0.07, 0.0]}, "with_spin_orbit": {"sizes_of_spin_moments_μB": {"Np": 1.07, "Ir": 0.41, "O": {"from": 0.0, "to": 0.14}}}, "without_it_on_the_same_k_points": {"sizes_of_spin_moments_μB": {"Np": 1.19, "Ir": 0.46, "O": {"from": 0.01, "to": 0.16}}}, "list_of_orders": [{"order": "spins opposed in all of the Ir–Np pairs at 3.07 Å, none at 5.51 Å and all of the Np–Np pairs at 6.31 Å", "energy_meV_per_magnetic_atom": -0.5}, {"order": "spins opposed in all of the Ir–Np pairs at 3.07 Å, half at 5.51 Å and half of the Np–Np pairs at 6.31 Å", "energy_meV_per_magnetic_atom": 0.0}, {"order": "Ir opposed to Np (spins opposed in all of the Ir–Np pairs at 3.07 Å, all at 5.51 Å and none of the Np–Np pairs at 6.31 Å)", "energy_meV_per_magnetic_atom": 0}, {"order": "the ground state's order (spins opposed in 2/3 of the Ir–Np pairs at 3.07 Å, all at 5.51 Å and 1/3 of the Np–Np pairs at 6.31 Å)", "energy_meV_per_magnetic_atom": 27}]}, "structure": {"cell": {"a": 5.308, "c": 11.073}, "sites": [["Sr", "2b", 0, 0, 0], ["Np", "2c", "1/3", "2/3", 0.25], ["Ir", "2d", "2/3", "1/3", 0.25], ["O", "12i", 0.0129, 0.3656, 0.6479]], "relaxed_in": "r²SCAN+U (U = 1 eV on Np)", "starting_structure": "a calculated one from the Alexandria database"}, "ground_state": {"method": "r²SCAN+U", "program": "dft", "energy_above_hull_meV_per_atom": 110}, "notes_on_the_results": {"notes": ["By their coarse meshes of k-points, the list's energies can be several meV off.", "Spins are opposed in 2/3 of the Np–Np pairs at 5.31 Å and in 1/3 at 6.33 Å. The spins form (100) layers 1.5 to 3.1 Å apart, two up and two down.", "This is the lowest state found from 15 collinear starts. The list's distances and energies, per Np, are from rougher runs with fewer k-points, on the structure to which parallel spins first relaxed. With the two compared states relaxed and with the full k-points, this state lies 19.1 meV per Np below the state that parallel spins led to. The order that is lowest in the list ends 16.8 meV per Np above this one. Some spins of a parallel start turned over by themselves, so there is no relaxed parallel state to compare with. The list leaves out further states, from +24 up.", "The state that parallel spins led to gains 53 meV per Np by a distortion that changes the crystal's symmetry, to which an opposed order led, and the comparison allows for that. Much of that gain may come from another filling of the f orbitals, and not from the atoms' moves.", "In its magnetic order, a distortion strains the crystal by up to 1.0% and shifts atoms by up to 0.05 Å, which is averaged out in the structure that is given. Before that averaging, Np has 6 O (2 at 2.06, 2 at 2.07 and 2 at 2.15 Å).", "The electrons with a U may settle in several states, and this is the lowest that a search found in this cell.", "The ground state's band edges weren't searched for again with spin–orbit coupling, so its gap with that may be too wide.", "The crystal has moments on Ir, which has no U, and in our tests on such compounds the gap in r²SCAN+U was typically a third of HSE06's."]}}